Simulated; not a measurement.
{"formula": "NiGeSe", "space_group": "Pca2_1", "property": "plasma frequency and Fermi velocity", "method": {"name": "r²SCAN", "program": "The DFT code and BoltzTraP2 26.3.1", "known_error": "In our tests on 28 metals, its plasma frequencies missed the measured ones by 13% in the median and were mostly too high, most of all in the magnets Fe and FeSn, at 1.7 and 2.6 times the measured."}, "notes": ["BoltzTraP2 interpolated the bands from 468 irreducible k-points. The sums over the Fermi surface are at 300 K, without spin–orbit coupling. The plasma frequency is Drude's, unscreened. All electrons are taken to have one mean free path λ, which isn't calculated. Correlations that make electrons heavier are left out."], "caution": "Some of these results are doubtful; see the notes after them.", "values": {"plasma_frequency_eV": 0.5, "rms_fermi_velocity_1e5_m_per_s": 2.01, "resistivity_times_mean_free_path_1e-16_ohm_m2": 421, "lowest_plasma_frequency_eV": 0.43, "highest_plasma_frequency_eV": 0.57, "resistivity_times_mean_free_path_along_best_axis_1e-16_ohm_m2": 348, "resistivity_times_mean_free_path_along_worst_axis_1e-16_ohm_m2": 512}, "structure": {"cell": {"a": 5.794, "b": 5.831, "c": 5.774}, "sites": [["Ni", "4a", 0.0022, 0.25, 0], ["Ge", "4a", 0.124, 0.3786, 0.3763], ["Se", "4a", 0.1224, 0.868, 0.1217]], "relaxed_in": "r²SCAN", "starting_structure": "a calculated one, made by putting other elements into a structure from the Materials Project or the Crystallography Open Database and relaxing it with the learned potential PET-OMat"}, "ground_state": {"method": "r²SCAN", "program": "dft", "energy_above_hull_meV_per_atom": 22, "magnetic_order": "none"}, "notes_on_the_results": {"notes": ["The plasma frequency is 0.57 eV along b, 0.49 along a and 0.43 along c, with a root mean square of 0.50. On their own k-mesh, these sums have 0.038 states per eV and atom at the Fermi level.", "The resistivity times λ is 348 × 10⁻¹⁶ Ω m² along b, 435 along a and 512 along c, with a harmonic mean of 421.", "In this method it has few carriers, whose number rests on a slight overlap of the bands, so these figures are only rough.", "The remaining notes are on the crystal's structure and ground state.", "The crystal lies 22 meV per atom above another structure of this formula, one from OQMD in space group P2_1/c.", "The ground state's bands, in r²SCAN, touch or overlap only slightly, and that functional can close a real gap."]}, "run_times": {"this_property": ["r²SCAN single point with band energies, 5 runs (12 atoms, 250 k-points): from 21 s (bands at 189 k-points) to 81 s (bands at 320 k-points) on 16 vCPUs (Intel Xeon), summing to 4.4 min.", "BoltzTraP2, band interpolation and Boltzmann transport, 3 runs (12 atoms, 5 bands): from 3 s (75 irreducible k-points) to 4 s (468 irreducible k-points) on 4 vCPUs (AMD EPYC), summing to 10 s.", "Together these used 71 vCPU-minutes."]}}